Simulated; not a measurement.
{"material": "amorphous SiO₂/largely crystalline HfO₂ with an oxide layer of Pa, at 3.6×10¹⁴ cations/cm²", "family": "thinner and thicker dipole layers between amorphous silica and largely crystalline hafnia", "design": {"dopant": "Pa", "codopant": null, "share": 50, "cations": 4}, "added_cations_1e14_per_cm2": {"Pa": 3.63}, "method": "Learned potentials made this structure. NEP89 quenched the two films, and PET-MAD relaxed them, and then, with every mass set to 25 u, melted the middle of the stack at 5000 K, held it at 3200 K for 4.5 ps, cooled it to 1400 K in 9 ps and then to 100 K, and relaxed it. r²SCAN at 500 eV (PAW, Γ point, dipole correction) then relaxed it for up to 12 steps, towards 0.12 eV/Å. Atoms tagged 0 stayed where the potentials put them, and those tagged 2 moved as one body. The undoped stacks' and crystalline oxides' values were calculated beforehand in the DFT code, with the same PAW files. A threshold shift is the vacuum step of a blank, which is the same stack with a layer of HfO₂, less this stack's. The blank's layer has as many cations as this one. What HSE06 adds to the blank is taken from a blank with eight. No cell was tested for whether bonds still join the silica to the hafnia.", "check_against_measurements": "At this dose the method failed its check. With La, Al and Y, mean shifts from the blank were 0.165 V off, where predicting no shift gives 0.166, though the three came out in the measured order. From the stack with no layer, which wasn't the check's zero, they were 0.05 V off. The measured values were interpolated or scaled from other doses, and the other elements and quantities are unchecked at this one. No measured shift was compared for Pa.", "limits": "There is no silicon channel, gate metal or fixed charge, and the layer was put at the interface by hand. The potentials have no explicit long-range electrostatics. PET-MAD's energies favour large dipoles more than r²SCAN's do, so it probably exaggerates differences between layers. The slab's free faces can set its gap. The melt's height is fixed by an assumed volume for each oxide, which the added thickness mostly repeats.", "note": "This is one small glass. Its step scatters from glass to glass by 0.6 to 1.2 V, depending on the layer, so only the mean of many is a prediction. A state's shares are as the DFT code divides it among the atoms, and another division would give other shares.", "zero_of_the_shifts": "The blank only adds HfO₂ to HfO₂, which should shift nothing, yet its vacuum step lies 0.21 ± 0.05 V from that of the stack with no layer, for an unknown cause. So the zero of these shifts is unsure by about that much, and those from the blank were mostly more negative than the measured ones.", "threshold_shift_of_all_cells_V": {"mean": -0.233, "standard_error": 0.067, "cells": 126, "mean_from_the_stack_with_no_layer": -0.027}, "r2SCAN": {"vacuum_step_hafnia_less_silica_eV": -2.317, "slab_gap_eV": 2.385, "highest_filled_state_shares": {"Si": 0.01, "O": 0.92, "Hf": 0.02, "Pa": 0.05}, "lowest_empty_state_shares": {"Si": 0.0, "O": 0.13, "Hf": 0.02, "Pa": 0.85}, "threshold_shift_V": 0.605, "largest_force_left_eV_per_angstrom": 0.056, "dopants": {"Pa": {"effective_coordination_number": 5.21, "oxygen_bond_angstrom": 2.164, "share_of_its_oxygens_on_Si": 0.27, "share_of_its_oxygens_on_Hf": 0.77}}, "Si_O_Si_bridges": 40, "oxygens_on_one_Si": 16, "O_O_bonds": 0}, "structure_from_the_learned_potentials": {"cell_angstrom": [10.5, 10.5, 29.0], "elements": "Si O Si O O O O Si Si Si O Si Si O O O O O Si O O O Si Si O O Si O O Si Si O Si O O O O O Si O O Si O O O O O Si Si O O O O Si Si O O O O O O Si Si O O O O Si O Si O O O Hf Hf O Hf Hf O Hf Hf O O O O O O O O O Hf Hf Hf O O O O O O O Hf Hf Hf Hf O O O O Hf O O O Hf O O Hf O O O O O Hf O O O O O Hf O O O O Hf O Hf Hf Hf Hf O O O O O Hf O O Pa O O O O O O O Pa Pa Pa O", "tags": "11111001000011011001110101010110000100111000010100101100000111001011101122211121121121111122211112121112121211111212221211212212111211111211122111111111111111", "positions_angstrom": [[6.513, 6.916, 10.059], [6.795, 1.657, 13.912], [2.052, 1.753, 13.079], [5.452, 2.66, 15.731], [7.176, 0.327, 10.148], [4.228, 0.771, 6.378], [3.615, 0.023, 8.732], [0.23, 5.284, 10.12], [8.544, 1.323, 6.493], [1.654, 8.799, 6.998], [7.317, 7.693, 6.475], [6.32, 3.353, 6.53], [7.809, 4.482, 11.336], [7.136, 3.315, 10.416], [10.498, 6.438, 8.919], [1.967, 1.751, 18.635], [9.329, 4.702, 10.77], [3.289, 8.769, 6.829], [4.272, 9.977, 7.347], [7.03, 8.316, 10.654], [9.14, 1.058, 14.58], [6.491, 6.2, 14.589], [1.027, 1.058, 6.209], [5.817, 3.22, 9.494], [3.034, 5.487, 8.394], [4.574, 2.622, 10.383], [7.544, 6.204, 7.117], [4.384, 5.183, 15.324], [8.376, 9.32, 8.358], [3.825, 3.516, 11.547], [6.125, 1.197, 15.364], [3.107, 3.1, 7.504], [0.102, 6.146, 7.339], [7.594, 2.522, 5.945], [7.888, 10.376, 6.078], [7.603, 4.239, 12.947], [9.104, 5.886, 6.81], [1.35, 9.315, 8.539], [0.489, 10.497, 11.314], [9.762, 0.237, 10.29], [0.975, 5.993, 11.353], [2.081, 4.222, 8.039], [1.308, 1.248, 7.814], [0.946, 4.78, 7.032], [2.177, 1.953, 5.431], [0.685, 0.985, 12.612], [8.712, 1.345, 8.138], [6.835, 9.764, 11.349], [7.343, 9.203, 7.078], [6.665, 4.953, 6.537], [4.775, 3.655, 12.834], [1.139, 9.95, 5.951], [5.46, 9.94, 12.108], [4.126, 5.63, 9.573], [8.544, 0.18, 9.262], [5.803, 9.532, 7.469], [6.145, 2.661, 8.008], [0.892, 7.412, 6.689], [7.179, 6.339, 8.696], [6.909, 5.83, 11.177], [1.155, 4.068, 9.423], [8.17, 0.973, 13.249], [2.012, 0.276, 8.926], [4.918, 3.121, 5.693], [3.573, 5.032, 10.981], [10.025, 1.533, 5.849], [1.778, 0.544, 10.466], [5.091, 6.688, 15.288], [5.32, 4.687, 9.087], [3.613, 2.255, 6.204], [3.207, 8.518, 12.079], [7.974, 10.062, 12.523], [2.055, 9.508, 21.72], [9.061, 7.837, 22.851], [0.322, 5.4, 21.242], [1.99, 9.729, 18.992], [9.047, 2.456, 20.605], [0.061, 4.397, 17.919], [9.071, 4.411, 21.748], [3.725, 5.195, 17.304], [5.622, 7.392, 18.842], [7.312, 6.592, 22.979], [1.574, 6.381, 14.587], [7.325, 0.936, 20.458], [5.559, 1.445, 22.425], [8.623, 4.304, 18.133], [7.318, 6.392, 19.414], [4.882, 7.045, 9.815], [9.062, 1.582, 18.676], [2.474, 6.932, 17.213], [3.802, 0.109, 22.258], [7.303, 0.109, 22.269], [5.559, 7.845, 22.844], [9.833, 5.074, 14.114], [3.795, 3.464, 20.22], [1.551, 2.486, 14.47], [0.444, 8.986, 11.8], [3.814, 9.031, 23.561], [0.282, 0.968, 20.458], [9.062, 1.441, 22.441], [0.148, 10.493, 18.524], [4.166, 9.6, 13.561], [1.73, 2.016, 16.509], [3.822, 5.404, 21.241], [3.964, 8.52, 19.285], [2.061, 1.445, 22.423], [5.735, 1.732, 18.654], [2.05, 6.938, 21.044], [6.991, 3.3, 17.467], [3.844, 0.964, 20.428], [7.221, 1.166, 16.623], [1.99, 8.957, 14.514], [2.051, 2.482, 20.581], [5.572, 4.417, 21.738], [3.788, 6.032, 19.241], [0.301, 0.107, 22.268], [5.552, 6.937, 21.038], [3.811, 6.59, 22.982], [3.29, 0.844, 13.405], [0.307, 9.027, 23.569], [5.376, 10.32, 15.149], [7.419, 0.309, 18.486], [7.301, 9.03, 23.569], [10.395, 3.117, 16.363], [2.071, 4.415, 21.739], [0.312, 6.586, 22.988], [7.289, 3.462, 20.174], [7.327, 5.401, 21.24], [0.358, 6.093, 19.308], [0.357, 8.354, 17.964], [3.353, 0.786, 16.613], [5.56, 9.51, 21.709], [1.094, 7.809, 15.855], [7.911, 7.324, 17.142], [6.024, 4.047, 14.249], [9.124, 7.333, 18.734], [5.544, 2.534, 20.669], [2.058, 7.84, 22.849], [10.274, 6.072, 16.865], [5.513, 4.46, 17.876], [0.304, 3.552, 19.984], [9.064, 6.934, 21.043], [9.055, 9.504, 21.723], [2.118, 7.654, 19.05], [8.858, 2.159, 12.4], [0.534, 0.467, 16.702], [9.735, 3.056, 14.211], [9.763, 7.894, 14.957], [8.839, 9.385, 18.877], [4.39, 7.769, 14.419], [6.068, 9.342, 18.416], [5.122, 6.989, 16.909], [2.403, 2.91, 12.002], [7.708, 4.021, 15.65], [8.608, 6.269, 15.454], [1.668, 7.472, 12.773], [3.911, 0.124, 18.404], [2.15, 3.99, 17.316]]}, "structure_after_r2SCAN": {"cell_angstrom": [10.5, 10.5, 29.0], "elements": "Si O Si O O O O Si Si Si O Si Si O O O O O Si O O O Si Si O O Si O O Si Si O Si O O O O O Si O O Si O O O O O Si Si O O O O Si Si O O O O O O Si Si O O O O Si O Si O O O Hf Hf O Hf Hf O Hf Hf O O O O O O O O O Hf Hf Hf O O O O O O O Hf Hf Hf Hf O O O O Hf O O O Hf O O Hf O O O O O Hf O O O O O Hf O O O O Hf O Hf Hf Hf Hf O O O O O Hf O O Pa O O O O O O O Pa Pa Pa O", "tags": "11111001000011011001110101010110000100111000010100101100000111001011101122211121121121111122211112121112121211111212221211212212111211111211122111111111111111", "positions_angstrom": [[6.515, 6.865, 10.064], [6.854, 1.575, 13.902], [2.207, 1.706, 13.089], [5.598, 2.549, 15.749], [7.176, 0.294, 10.166], [4.228, 0.771, 6.378], [3.615, 0.023, 8.732], [0.234, 5.256, 10.074], [8.544, 1.323, 6.493], [1.654, 8.799, 6.998], [7.317, 7.693, 6.475], [6.32, 3.353, 6.53], [7.858, 4.445, 11.315], [7.16, 3.281, 10.42], [10.498, 6.438, 8.919], [2.214, 1.508, 18.614], [9.341, 4.662, 10.688], [3.289, 8.769, 6.829], [4.272, 9.977, 7.347], [7.067, 8.26, 10.62], [9.172, 0.788, 14.531], [6.72, 5.971, 14.623], [1.027, 1.058, 6.209], [5.843, 3.206, 9.491], [3.034, 5.487, 8.394], [4.617, 2.593, 10.382], [7.544, 6.204, 7.117], [4.59, 5.029, 15.326], [8.376, 9.32, 8.358], [3.941, 3.523, 11.553], [6.21, 1.073, 15.362], [3.107, 3.1, 7.504], [0.102, 6.146, 7.339], [7.594, 2.522, 5.945], [7.888, 10.376, 6.078], [7.809, 4.182, 12.935], [9.104, 5.886, 6.81], [1.35, 9.315, 8.539], [0.497, 10.62, 11.32], [9.763, 0.256, 10.298], [0.956, 5.98, 11.307], [2.081, 4.222, 8.039], [1.308, 1.248, 7.814], [0.946, 4.78, 7.032], [2.177, 1.953, 5.431], [0.733, 1.153, 12.601], [8.712, 1.345, 8.138], [6.786, 9.685, 11.31], [7.343, 9.203, 7.078], [6.665, 4.953, 6.537], [4.968, 3.662, 12.785], [1.139, 9.95, 5.951], [5.403, 9.804, 12.058], [4.131, 5.616, 9.57], [8.544, 0.18, 9.262], [5.803, 9.532, 7.469], [6.145, 2.661, 8.008], [0.892, 7.412, 6.689], [7.179, 6.339, 8.696], [6.94, 5.787, 11.197], [1.163, 4.042, 9.418], [8.168, 0.795, 13.222], [2.012, 0.276, 8.926], [4.918, 3.121, 5.693], [3.594, 5.001, 10.974], [10.025, 1.533, 5.849], [1.784, 0.609, 10.458], [5.345, 6.511, 15.334], [5.34, 4.677, 9.106], [3.613, 2.255, 6.204], [3.237, 8.168, 12.24], [7.91, 9.895, 12.521], [2.244, 9.263, 21.668], [9.25, 7.592, 22.798], [0.511, 5.155, 21.19], [2.149, 9.487, 18.902], [9.237, 2.206, 20.549], [0.284, 4.192, 17.85], [9.26, 4.166, 21.695], [3.996, 4.922, 17.295], [5.759, 7.222, 18.883], [7.501, 6.347, 22.926], [1.954, 6.256, 14.476], [7.525, 0.675, 20.406], [5.748, 1.199, 22.372], [8.844, 4.214, 18.126], [7.503, 6.259, 19.328], [4.892, 7.023, 9.828], [9.19, 1.388, 18.604], [2.728, 6.681, 17.207], [3.991, -0.136, 22.205], [7.492, -0.137, 22.216], [5.748, 7.6, 22.791], [10.148, 4.75, 14.072], [3.985, 3.24, 20.174], [1.72, 2.343, 14.524], [0.511, 9.139, 11.906], [4.003, 8.786, 23.508], [0.446, 0.708, 20.39], [9.251, 1.196, 22.388], [0.296, 10.219, 18.461], [4.184, 9.384, 13.592], [1.922, 1.811, 16.508], [4.011, 5.158, 21.188], [4.103, 8.333, 19.337], [2.25, 1.2, 22.37], [5.888, 1.461, 18.641], [2.239, 6.693, 20.991], [7.285, 3.104, 17.443], [4.014, 0.751, 20.398], [7.352, 0.997, 16.584], [2.229, 8.847, 14.635], [2.248, 2.246, 20.541], [5.761, 4.172, 21.685], [3.998, 5.811, 19.213], [0.49, -0.138, 22.215], [5.741, 6.692, 20.986], [4.0, 6.345, 22.929], [3.346, 0.673, 13.339], [0.496, 8.782, 23.516], [5.472, 10.215, 15.105], [7.573, 0.074, 18.422], [7.49, 8.784, 23.517], [10.557, 2.848, 16.388], [2.26, 4.17, 21.687], [0.501, 6.341, 22.935], [7.482, 3.219, 20.109], [7.516, 5.156, 21.188], [0.573, 5.861, 19.243], [0.551, 8.106, 17.895], [3.557, 0.612, 16.599], [5.75, 9.264, 21.656], [1.416, 7.537, 15.837], [8.226, 7.114, 16.863], [6.216, 3.881, 14.221], [9.302, 7.034, 18.526], [5.729, 2.286, 20.611], [2.247, 7.595, 22.797], [10.479, 5.852, 16.75], [5.768, 4.192, 17.897], [0.498, 3.304, 19.924], [9.253, 6.688, 20.99], [9.244, 9.259, 21.671], [2.291, 7.415, 19.021], [8.877, 1.971, 12.395], [0.706, 0.262, 16.685], [9.873, 2.736, 14.201], [10.18, 7.586, 14.633], [8.982, 9.121, 18.727], [4.768, 7.705, 14.547], [6.177, 9.151, 18.351], [5.378, 6.719, 16.968], [2.559, 2.91, 12.089], [7.996, 3.795, 15.594], [8.894, 6.049, 15.204], [1.486, 7.423, 12.767], [4.068, -0.09, 18.391], [2.366, 3.768, 17.307]]}, "run_times": ["melt and quench of 2 cells with the learned potential PET-MAD, 64 runs (158 atoms): 2,570 to 5,644 s each on 4 vCPUs (AMD EPYC, Intel Xeon).", "r²SCAN relaxation, 128 runs (158 atoms): 248 to 4,506 s each on 16 vCPUs (AMD EPYC, Intel Xeon).", "HSE06 single point, 4 runs (158 atoms): 393 to 903 s each on 16 vCPUs (AMD EPYC, Intel Xeon)."]}